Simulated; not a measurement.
{"step": "Al(C2H5)3Br* → Al(C2H5)2Br* + C2H5*", "face": "Al₃Ta(110)", "about": "Part of a network of reactions for the thermal atomic layer deposition of Al3Ta on itself. The slab was cut from the crystal at rev-vdW-DF2's lattice (a = 3.846, c = 8.550 Å), and is 8.1 Å thick, with its lowest 57% of atoms held and Al outermost. In rev-vdW-DF2 it had the lowest surface energy of 23 endings of 9 low-index faces that aren't polar, each in its smallest cell, at chemical potentials midway between those of the film's equilibria with its two neighbouring solids. In rev-vdW-DF2's tests of this slab with Cl, CO and an adatom, a finer k-mesh than the energies' moved an energy of adsorption by up to 0.01 eV (0.7%), a wider cell (where the site was the same) by 0.01 eV (0.6%), and more held layers by 0.04 eV (2.3%), where the percentages are of those energies' mean size.", "method": "Plane-wave PAW DFT in our DFT code. rev-vdW-DF2 made the structures and vibrations, from starts that learned potentials proposed, and r²SCAN+rVV10, optB88-vdW and RPBE are single points on those structures. optB88-vdW is close kin to rev-vdW-DF2, so their agreement shows little, and RPBE has no dispersion, so it binds large fragments too weakly. A star marks what is adsorbed. Each fragment is alone in its cell on a clean face, where a film that grows is crowded and rough. Energies are electronic, with no zero-point energy unless they say so. The slab is Al66Ta18, with its lowest 48 atoms held, in a cell of 1.40 nm² by 27.5 Å, with a dipole correction. Its k-mesh is 2×2 shifted for structures and 3×3 for energies, which are extrapolated from a Gaussian smearing of 0.2 eV. Each energy had a search for lower electronic states. rev-vdW-DF2's also tested for a magnet, and the other methods have spin only where it found one. Wavenumbers are with the slab held still, so by the reduced mass the stretch of a bond to one of its atoms is too low, by up to about half where that atom is much the lighter. Reactants and products are each at their lowest found, and apart, from runs that aren't among those timed here. Atoms count as bonded within 1.22 times the sum of their covalent radii plus 0.1 Å, and hollows of different stacking aren't told apart.", "search": "The learned potential PET-MAD began 18 scans and 40 guesses with the bonds half made, and refined the lowest, which it also tried at 24 other places. Another learned potential climbed from 32 copies of the lowest tops. DFT tried 2 of the lowest paths, and a lower one may exist. Moves between sites and conformers are taken to be faster than the step. One calculator jumped between all these structures, which is the likely cause of any warning on its trajectory's energy.", "known_errors": ["Against 15 barriers of small molecules on Ru, Rh, Ir and NiAl, derived from measurements (three are those of functionals that match molecular beams, one of them RPBE), the mean absolute error was 0.41 eV (46% of the mean size) in rev-vdW-DF2, 0.50 (55%) in r²SCAN+rVV10, 0.35 (39%) in optB88-vdW and 0.16 (18%) in RPBE. On average rev-vdW-DF2 put the 7 from the gas 0.56 eV (77%) too low, the 5 splittings on the surface 0.29 eV (31%) too low and the 3 recombinations 0.28 eV (22%) too high. In rev-vdW-DF2, 29 differences between them of over 0.2 eV (0.87 on average) were 58% off, and 86% had the right sign. So rev-vdW-DF2 missed our pass mark (0.2 eV and 25%, with differences under 50% off and 85% right in sign). RPBE met it. Trends between faces are barely tested. No measured case had a halogen, a precursor or a large ligand, or was on Mo or a silicide.", "In all 26 whole reactions that were checked against tabulated enthalpies (of metal halides, carbonyls and RuO₄), all four methods put the way from the gaseous precursor to the film too far uphill, by a mean 1.6 to 1.9 eV a molecule (47% to 57% of the mean size). Their spread doesn't show this error, and how it's shared among the steps is unknown.", "A random 162 steps were searched again on PET-MAD alone, about three times as hard and from another seed. In rev-vdW-DF2 its top was over 0.1 eV lower (about 14% of a typical barrier) in 24, and that much higher in 11. Only 10 of the lower ones were converged saddles that lead to the products, and those were at most 0.5 eV lower.", "As a test of the program alone, VASP made r²SCAN+rVV10 single points on the same structures for 1099 steps of smaller fragments without spin. Its barriers differed from our DFT code's by a mean 0.004 eV (0.6% of their mean size), and by at most 0.03."], "outcome": "On the lowest proposed path DFT couldn't converge this step's saddle, so the barrier is only an estimate, which may be too high or too low. The top is no stationary point: DFT relaxed it with its reacting coordinates held where PET-MAD's path was highest, and with springs on any other bond within the adsorbate that was about to part. ", "reaction_energy_eV": {"rev-vdW-DF2": -0.65, "r²SCAN+rVV10": -0.72, "optB88-vdW": -0.53, "RPBE": -0.38, "range": "0.34 eV, 60% of their mean size (0.19 eV without RPBE)", "signs": "agree"}, "in_rev-vdW-DF2": {"apart": {"Al(C2H5)3Br*": "Br to 1 Al; C to 1 Al", "Al(C2H5)2Br*": "Al to 3 Al and 1 Ta; Br to 1 Al; C to 1 Al", "C2H5*": "C to 1 Al"}, "at_the_top": {"bonds_to_the_slab_Å": {"Br2–Al(s)": [2.87], "C17–Al(s)": [2.03]}, "own_bonds_Å": {"Al1–Br2": 2.39, "Al1–C3": 1.96, "C3–C6": 1.54, "Al1–C10": 1.96, "C10–C13": 1.53, "C17–C20": 1.53}, "bader_charge_e": -0.84, "bader_charges_e": {"Al1": 2.15, "Br2": -0.81, "C3": -0.68, "C6": 0.03, "C10": -0.68, "C13": 0.03, "C17": -0.6, "C20": 0.03}, "work_function_eV": {"clean": 4.01, "with_it": 3.75}, "largest_move_of_a_slab_atom_Å": 0.28, "wavenumbers_cm-1": "24i 11 18 36 40 46 56 70 75 81 89 98 113 128 193 213 232 233 254 265 281 436 541 578 620 628 640 877 895 902 921 928 943 984 987 997 1103 1177 1180 1200 1212 1218 1350 1360 1362 1372 1387 1389 1431 1437 1441 1445 1450 1452 2792 2892 2894 2898 2910 2911 2933 2944 2948 2950 2967 2967 2969 2981 2987", "structure_Å": "Al1 0.00 0.00 3.87; Br2 -2.19 0.00 2.93; C3 0.47 -1.80 4.50; H4 1.54 -1.80 4.80; H5 -0.10 -1.94 5.43; C6 0.19 -2.96 3.53; H7 0.39 -3.94 3.99; H8 -0.87 -2.96 3.21; H9 0.81 -2.88 2.63; C10 0.56 1.78 4.48; H11 1.61 1.72 4.79; H12 -0.02 1.97 5.40; C13 0.36 2.94 3.49; H14 -0.69 3.02 3.16; H15 0.96 2.80 2.58; H16 0.65 3.91 3.93; C17 2.92 0.09 2.30; H18 2.68 1.13 2.56; H19 2.01 -0.53 2.47; C20 4.07 -0.44 3.15; H21 4.32 -1.48 2.91; H22 4.99 0.16 2.99; H23 3.86 -0.39 4.24; Al(s) -2.28 0.05 0.06; Al(s) 3.15 0.06 0.28"}}, "run_times": ["a search for a fragment's poses with the learned potential PET-MAD (107 atoms): 505 s on 16 vCPUs (AMD EPYC).", "a search for a step's saddles with the learned potential PET-MAD (107 atoms): 1,316 s on 16 vCPUs (AMD EPYC).", "rev-vdW-DF2 search for a saddle and its ends in our DFT code, with the learned potential PET-MAD choosing the steps (107 atoms): 1,444 s on 16 vCPUs (AMD EPYC).", "rev-vdW-DF2 relaxation of a slab in our DFT code (84 atoms): 35 s on 16 vCPUs (AMD EPYC).", "rev-vdW-DF2 single point on a slab in our DFT code, with a search for lower electronic states, 3 runs (84 to 107 atoms): 17 to 274 s each on 16 vCPUs (AMD EPYC).", "r²SCAN+rVV10 single point on a slab in our DFT code, with a search for lower electronic states, 2 runs (84 to 107 atoms): 101 to 158 s each on 16 vCPUs (AMD EPYC).", "optB88-vdW single point on a slab in our DFT code, with a search for lower electronic states, 2 runs (84 to 107 atoms): 38 to 61 s each on 16 vCPUs (AMD EPYC).", "RPBE single point on a slab in our DFT code, with a search for lower electronic states, 2 runs (84 to 107 atoms): 41 to 43 s each on 16 vCPUs (AMD EPYC).", "searches for saddles and their ends with a learned potential, and not DFT (107 atoms): 31 s on one shared H100.", "rev-vdW-DF2 force constants of an adsorbate by finite differences in our DFT code, 4 runs (107 atoms): 411 to 638 s each on 16 vCPUs (AMD EPYC)."]}